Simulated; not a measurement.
{"formula": "Ho2Co2Al", "space_group": "Immm", "property": "electric field gradients and quadrupole couplings", "method": {"name": "r²SCAN", "program": "our DFT code", "known_error": "In our tests on 74 crystals, none a known magnet or with a U, 83 quadrupole couplings lay typically 10% from the measured ones, but small ones can be far off, and in four salts with nearly degenerate d orbitals Fe's Mössbauer splittings were mostly 1.6 to 3 times too large."}, "notes": ["The gradients are for atoms at rest. Vzz is the tensor's principal value of largest size. A coupling is the size of eQVzz/h, for the isotope's tabulated quadrupole moment Q (Stone, IAEA, INDC(NDS)-0833, 2021).", "The gradients are those of the magnetic state, whose order, uneven filling of the orbitals or slight distortion can give a site a gradient or an asymmetry that the structure's symmetry forbids. Where it makes a site's atoms differ, the largest is given. An NQR line leaves out the hyperfine field of that order, which would split it.", "In our tests on five metals of lanthanides with 4f in the core, each relaxed in both codes, our DFT code's and VASP's gradients at atoms other than the lanthanide and Pt differed by up to a quarter, and small ones and their asymmetries by more.", "Any hyperfine field from the 4f moments of Ho is left out.", "The remaining notes are on the crystal's structure and ground state.", "Ho is calculated as trivalent, with its 4f electrons held in the core, so their moment and levels are left out. Its PAW file is pslibrary's, regenerated with an added f projector that was set by agreement with VASP.", "r²SCAN puts the magnetic metals Cr, Fe and Co too low in energy beside many of their compounds, so one that has been made can seem unstable, most of all where that element is among its competing phases.", "r²SCAN can give a metal moments that are too large, or that the real one lacks, and can choose the wrong order."], "caution": "Some of these results are doubtful; see the notes after them.", "structure": {"cell": {"a": 4.099, "b": 5.309, "c": 8.389}, "sites": [["Ho", "4i", 0, 0, 0.2947], ["Co", "4g", 0, 0.2864, 0], ["Al", "2b", 0, 0.5, 0.5]], "relaxed_in": "r²SCAN", "starting_structure": "a calculated one from the Open Quantum Materials Database"}, "values": {"sites": {"Ho": {"Vzz_1e21_V_per_m2": null}, "Co": {"Vzz_1e21_V_per_m2": 1.37, "asymmetry": 0.39, "isotope": "59Co", "quadrupole_coupling_size_MHz": 13.9, "highest_NQR_line_MHz": 2.92}, "Al": {"Vzz_1e21_V_per_m2": 2.61, "asymmetry": 0.78, "Vzz_axis": "along c", "isotope": "27Al", "quadrupole_coupling_size_MHz": 9.24, "highest_NQR_line_MHz": 2.53}}}, "ground_state": {"method": "r²SCAN", "program": "our DFT code", "energy_above_hull_meV_per_atom": 4, "magnetic_order_without_4f_moments": "antiferromagnetic"}, "notes_on_the_results": {"notes": ["In 10²¹ V/m², Vzz comes out as −13.2 (asymmetry 0.90) at Ho. That isn't given as a value, since the 4f electrons are frozen as a round shell, which leaves out their own gradient.", "By Löwdin's projections, Al's p orbital along the axis of Vzz holds 0.81 electrons, and the two across it 0.88 each on average. These counts move charge from anions to cations, so they compare only between sites with like neighbours, and to about 0.03 electron. In our tests an imbalance of under 0.2 electron followed the gradient poorly.", "At Co, a coarser mesh of k-points may change the gradient by up to a quarter, or by 0.04 × 10²¹ V/m² where it is small.", "Where the asymmetry is near 1, Vzz's sign and axis say little.", "The remaining notes are on the crystal's structure and ground state.", "In its magnetic order, a distortion strains the crystal by up to 0.2% and shifts atoms by up to 0.01 Å, which is averaged out in the structure that is given."]}, "run_times": {"this_property": ["Our DFT code, r²SCAN single point with electric field gradients, 2 runs (10 atoms, spin-polarised): 59 s (1,024 k-points) and 1.8 min (2,250 k-points) on 16 vCPUs (AMD EPYC).", "Our DFT code, r²SCAN single point (10 atoms, 576 k-points, spin-polarised): 41 s on 16 vCPUs (AMD EPYC).", "Together these used 55 vCPU-minutes."]}}